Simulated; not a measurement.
{"formula": "HfRu4Sn3", "space_group": "I4/mmm", "property": "orbital make-up of the electronic states", "method": {"name": "r²SCAN, with Löwdin's projections of the states", "program": "our DFT code", "known_error": "In our tests on 61 crystals, our DFT code and VASP agreed within 0.05 eV on a centre and 1 point on a share nine times in ten, but another choice of orbitals often changes a share by 10 to 60% of itself, and typically moves a centre by 0.1 eV, or by 0.3 for an early metal's d and 0.7 for a metal's p."}, "notes": ["Our DFT code projects the states on free atoms' orbitals, made orthogonal by Löwdin's method, and our own script averages over energy, so counts and shares are approximate.", "A shell's centre is the mean energy of the middle 80% of its filled states, over all its element's atoms, and its marks are the means around their 10% and 90% points. Its count includes its share of the bonds, so a formally empty shell has one too.", "Energies are from the Fermi level, and states are counted down to −12 eV, or −17 for Hf 5d, Sn 5s and Sn 5p. A shell may have gaps between its marks, so its centre is a mean and needn't be a level. Weight in a distant band can pull a mark far out, and the centre too.", "Densities of states are of both spins, and are converged to about 5%, except beside narrow peaks and in dips. Those at the Fermi level are averaged over about 0.1 eV, so beside a steep edge they take in its tail.", "The rest of the states lies in shells that aren't named, such as most elements' outer s, or in no orbital, as between the atoms. Most metals' empty p shells aren't projected on, so their neighbours' counts and shares take in part of that weight.", "These states are calculated without spin–orbit coupling, which would split Hf 5d and Sn 5p."], "structure": {"cell": {"a": 4.528, "c": 12.805}, "sites": [["Hf", "2a", 0, 0, 0], ["Ru", "8g", 0, 0.5, 0.1265], ["Sn", "2b", 0, 0, 0.5], ["Sn", "4e", 0, 0, 0.2484]], "relaxed_in": "r²SCAN", "starting_structure": "a calculated one from the Alexandria database"}, "values": {"filled_shells": {"Hf 5d": {"electrons_per_atom": 2.9, "centre_eV": -3.58, "lower_mark_eV": -6.8, "upper_mark_eV": -1.6}, "Ru 4d": {"electrons_per_atom": 7.6, "centre_eV": -2.95, "lower_mark_eV": -5.3, "upper_mark_eV": -1.5}, "Sn 5s": {"electrons_per_atom": 1.2, "centre_eV": -9.27, "lower_mark_eV": -11.2, "upper_mark_eV": -5.1}, "Sn 5p": {"electrons_per_atom": 2.5, "centre_eV": -4.86, "lower_mark_eV": -8.0, "upper_mark_eV": -2.3}}, "states_at_the_fermi_level_per_eV_per_atom": 0.21, "mean_states_per_eV_per_atom_in_ranges_from_the_fermi_level": {"−1.5 to 0 eV": 0.34, "−0.3 to 0 eV": 0.11, "0 to 0.3 eV": 0.48, "0 to 1.5 eV": 0.65}, "shares_at_the_fermi_level_percent": {"Ru 4d": 75, "Sn 5p": 8, "Hf 5d": 7, "Sn 5s": 6, "the rest": 4}, "states_at_the_fermi_level_per_eV_per_atom_of_its_element": {"Hf 5d": 0.11, "Ru 4d": 0.31, "Sn 5s": 0.033, "Sn 5p": 0.047}}, "ground_state": {"method": "r²SCAN", "program": "our DFT code", "energy_above_hull_meV_per_atom": 41, "magnetic_order": "none"}, "notes_on_the_results": {"notes": ["Within 1.5 eV of the Fermi level the density of states, per eV and atom and averaged over about 0.1 eV, is highest (1.45) at +0.45 eV. It stays above half of that from +0.28 to +0.68 eV. Within 1.5 eV of the Fermi level it is lowest (0.11) at −0.15 eV."]}, "run_times": {"this_property": ["Our DFT code, r²SCAN single point with density of states (8 atoms, 8×8×8 k-mesh, 15×15×15 k-mesh for the density of states): 16 s on 16 vCPUs (AMD EPYC)."]}}